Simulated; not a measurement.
{"formula": "SmYO2(O2)", "space_group": "Cm", "property": "relaxed structure and formation energy", "method": {"name": "r²SCAN", "program": "our DFT code", "known_error": "On compounds of trivalent lanthanides with 4f in the core in our tests, it missed measured volumes by 1.5% and five formation enthalpies by 0.1 eV per atom on average. Its competing phases and elements may have used any of our builds. Put on one zero, their energies agreed within 0.13 meV per atom in nine of ten, but about one magnetic run in fifty ended in another state."}, "notes": ["A learned potential took the relaxation's first steps, and DFT finished it. No distortion of lower symmetry was looked for, except any that an order of spins or orbitals brings, so the crystal may be unstable against one.", "The hull is built from a list of measured and predicted phases of these elements, in the same method. Most of those were relaxed by a learned potential and then loosely by DFT, which in a few left the potential's cell as it was.", "A label such as O1 counts that element's sites, in the structure's order.", "The formation energy is relative to rhombohedral Sm, hcp Y (ferromagnetic in r²SCAN, unlike the real metal; the moments lower that metal by about 40 meV per Y atom) and O₂ molecules.", "Our list of phases has no other structure of this formula, so none was compared.", "Sm is calculated as trivalent, with its 4f electrons held in the core, so their moment and levels are left out. Its PAW file is pslibrary's, regenerated with an added f projector that was set by agreement with VASP.", "Holding 4f in the core leaves false steps in formation energy from one lanthanide to the next. In our tests against measurement, and relative to La₂O₃, the sesquioxides in plain r²SCAN are bound too weakly by 0.4 eV for each Pr, 0.25 for Nd and 0.1 for Sm, and too strongly by up to 0.1 for Tb to Er and 0.2 for Tm. Gd's and Lu's, with 4f in the valence, are 0.15 and 0.2 too weak on that scale. The steps are smaller in alloys. The energy above the hull mostly cancels these steps. A frozen 4f shell overstates the lanthanides' contraction. In our r²SCAN tests against measured cells, insulators' volumes were typically 2% too large with Pr or Nd and 1 to 2% too small with Dy to Tm, against 0.5% too large with Y, La or Lu. Sm's empty 4f level may really lie below the conduction band, and narrow the gap.", "The gap in r²SCAN is usually too narrow, unless a real 4f level lies inside it."], "structure": {"cell": {"a": 6.583, "b": 3.886, "c": 6.316, "beta": 97.91}, "sites": [["Sm", "2a", 0, 0, 0], ["Y", "2a", 0.3931, 0, 0.4605], ["O", "2a", 0.0476, 0, 0.3797], ["O", "2a", 0.3482, 0, 0.0937], ["O", "2a", 0.6153, 0, 0.7934], ["O", "2a", 0.7808, 0, 0.6552]], "relaxed_in": "r²SCAN", "before_relaxation": {"source": "a calculated one from the Alexandria database", "space_group": "Cm", "cell": {"a": 6.719, "b": 3.887, "c": 6.347, "beta": 97.28}, "sites": [["Sm", "2a", 0, 0, 0], ["Y", "2a", 0.3833, 0, 0.4594], ["O", "2a", 0.0434, 0, 0.3792], ["O", "2a", 0.3426, 0, 0.0918], ["O", "2a", 0.6078, 0, 0.7888], ["O", "2a", 0.7804, 0, 0.6594]]}}, "values": {"formation_energy_eV_per_atom": -3.187, "energy_above_hull_meV_per_atom": 6, "band_gap_eV": 4.19, "gap_is_direct": false, "least_direct_gap_eV": 4.52, "density_g_per_cm3": 6.29, "volume_Å3_per_atom": 13.34, "magnetic_order_without_4f_moments": "none", "dimensions_of_bonding": 3, "is_polar": true, "nearest_neighbours_Å": {"O–O": 1.49, "Y–O": 2.26, "Sm–O": 2.29}, "neighbours": {"Sm": "8 O at 2.29 to 2.68 Å", "Y": "8 O at 2.26 to 2.68 Å [distorted YO₈ cube]", "O1": "3 Y (1 at 2.26 and 2 at 2.28 Å) and 1 Sm at 2.38 Å", "O2": "3 Sm (1 at 2.29 and 2 at 2.30 Å) and 1 Y at 2.29 Å", "O3": "1 O at 1.49 Å, 1 Y at 2.39 Å and 3 Sm (2 at 2.52 and 1 at 2.68 Å)", "O4": "1 O at 1.49 Å, 1 Sm at 2.44 Å and 3 Y (2 at 2.47 and 1 at 2.68 Å)"}, "shortest_distances_of_other_pairs_Å": {"Sm–Y": 3.62, "Sm–Sm": 3.82, "Y–Y": 3.82}, "lowest_mixture_of_other_formulas": [{"formula": "Sm2O2(O2)", "space_group": "C2/m", "share_of_atoms": 0.5, "formation_energy_eV_per_atom": -3.156, "structure_is_by_analogy": true}, {"formula": "Y2O3", "space_group": "Ia-3", "share_of_atoms": 0.417, "formation_energy_eV_per_atom": -3.871, "structure_is_from": "the Materials Project"}, {"formula": "O2", "space_group": "C2/m", "share_of_atoms": 0.083, "formation_energy_eV_per_atom": -0.028, "structure_is_from": "the Materials Project"}], "energy_above_that_mixture_meV_per_atom": 6}, "notes_on_the_results": {"notes": ["Through its 8 O, Sm shares edges with 6 Sm and 6 Y. Through its 8 O, Y shares edges with 6 Sm and 6 Y.", "The relaxed crystal is itself among the listed phases, one from Alexandria.", "No moments survive from a start with parallel spins.", "The band gap is indirect, from the zone-boundary point k = (0.5, 0.5, −0.5) to the zone-boundary point k = (0, 0, 0.5). The least direct gap lies at a point near k = (1.01, 0.29, −0.48). Here k is in the reciprocal axes of the conventional cell."]}, "run_times": {"relaxation_and_ground_state": ["The learned potential PET-OMat, first guess at the structure, which DFT may not use (6 atoms): 14 s on 4 vCPUs (AMD EPYC).", "Our DFT code, r²SCAN single point, 2 runs (6 atoms): 18 s (120 k-points, spin-polarised) and 21 s (500 k-points) on 4 vCPUs (Intel Xeon).", "Our DFT code, r²SCAN relaxation (6 atoms, 120 k-points, 8 steps): 18 s on 4 vCPUs (Intel Xeon).", "Our DFT code, r²SCAN single point with band energies, 3 runs (6 atoms, 108 k-points): from 10 s (bands at 63 k-points) to 15 s (bands at 50 k-points) on 4 vCPUs (Intel Xeon), summing to 39 s.", "Together these used 7.3 vCPU-minutes."]}}